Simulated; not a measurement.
{"formula": "Pb(IO3)2", "space_group": "P2_1/c", "property": "vacancy", "of": {"defect": "O vacancy", "charge": 0}, "method": {"name": "r²SCAN supercell, relaxed in a fixed cell", "program": "dft", "known_error": "In 25 pure metals the vacancy's energy was 0.3 eV from the measured one on average and up to 1.1 eV off, and O's in twelve oxides 0.8 eV and up to 1.9; no alloy or metallic compound was checked, and of magnetic compounds only two oxides, whose O vacancies were 0.3 and 0.9 eV too high."}, "notes": ["Only the neutral defect was calculated, though in a crystal with a gap a charged one may cost less.", "An element's sites are numbered in the order in which the structure lists them.", "The values leave out spin–orbit coupling.", "The remaining notes are on the crystal's structure and ground state.", "The gap in r²SCAN is typically 20 to 30% too narrow, by our tests.", "With spin–orbit coupling a gap in r²SCAN is usually too narrow, so it needn't be nearer the real one than the gap without."], "caution": "Some of these results are doubtful; see the notes after them.", "values": {"formation_energy_with_its_atom_put_in_its_element_eV": null, "element_as": null, "change_of_net_moment_muB": null}, "structure": {"cell": {"a": 6.947, "b": 13.269, "c": 7.148, "beta": 116.77}, "sites": [["Pb", "4e", 0.0281, 0.1299, 0.3396], ["I", "4e", 0.3337, 0.6178, 0.8784], ["I", "4e", 0.337, 0.116, 0.972], ["O", "4e", 0.0845, 0.1679, 0.9501], ["O", "4e", 0.1491, 0.5566, 0.9608], ["O", "4e", 0.2685, 0.5175, 0.4461], ["O", "4e", 0.2959, 0.7477, 0.9284], ["O", "4e", 0.3116, 0.1461, 0.7134], ["O", "4e", 0.4175, 0.0943, 0.3815]], "relaxed_in": "r²SCAN", "starting_structure": "a calculated one from the Materials Cloud three-dimensional crystals database, as copied in the data set Massive Atomic Diversity"}, "ground_state": {"method": "r²SCAN", "program": "dft", "energy_above_hull_meV_per_atom": 0, "magnetic_order": "none"}, "notes_on_the_results": {"notes": ["Its energy isn't settled. Of the 75 atoms over 5.0 Å away, it moves 1 by more than the 0.5 Å that is allowed. The largest such move is O's 0.52 Å, so the supercell may be too small for it, or the crystal unstable. In a supercell of 108 atoms that repeats every 12.0 Å, the calculation gave 1.31 eV for the vacancy on O4, against O₂ molecules. A lone vacancy's energy in this crystal may be very different, so nothing here counts as a value. A learned potential (PET-OMat) gave DFT its first guess.", "The remaining notes are on the crystal's structure and ground state.", "The ground state's band edges weren't searched for again with spin–orbit coupling, so its gap with that may be too wide."]}, "run_times": {"this_property": ["The learned potential PET-OMat, relaxations of a supercell with a vacancy (107 atoms, 6 defect positions): 7.5 min on 16 vCPUs (Intel Xeon).", "r²SCAN relaxation in a fixed cell, 16 runs (4 k-points): from 55 s (107 atoms, 9 steps) to 4.5 min (107 atoms, 13 steps) on 16 vCPUs, summing to 38 min.", "r²SCAN single point, 40 runs: from 11 s (36 atoms, 36 k-points) to 2.6 min (107 atoms, 4 k-points, spin-polarised) on 16 vCPUs, summing to 47 min.", "r²SCAN single point (36 atoms, 12 k-points): 26 s on 4 vCPUs (Intel Xeon).", "Together these used 25 vCPU-hours.", "Its runs, timed or not, include those on the perfect crystal, but not any shared ones behind its element's energy."]}}